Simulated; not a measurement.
{"formula": "SiC", "space_group": "P6_3mc", "property": "point defect", "of": {"defect": "Ti on Si's site", "site": ["Si", "2b", "1/3", "2/3", 0.8333]}, "method": {"name": "r²SCAN supercell at one k-point, searched from several starting structures in PBEsol, corrected for its size, and set against HSE06's band edges", "program": "VASP 6.6.1, with our DFT code for the band edges and the permittivity, and pydefect 0.10.1 for the correction", "known_error": "This sort of defect wasn't checked systematically, but donors' levels deeper than 0.1 eV were 0.4 eV from measured ones on average, and anion vacancies' 0.6 eV; formation energies were 0.5 eV off for Schottky and Frenkel pairs, nearly all in halides, and a like calculation of neutral oxygen vacancies was 0.8 eV off."}, "notes": ["Where Ti has a partly filled d or f shell, its levels are less sure, since r²SCAN misplaces such a shell.", "The remaining notes are on the crystal's structure and ground state.", "The gap in r²SCAN is typically 20 to 30% too narrow, by our tests."], "caution": "Some of these results are doubtful; see the notes after them.", "values": {"host_band_gap_eV": 2.92, "stable_charges": [0], "transition_levels": [], "formation_energy_with_fermi_level_at_valence_band_top_eV": {"0": 2.26, "-1": 5.45, "-2": 9.02}, "formation_energy_with_fermi_level_in_mid_gap_eV": 2.26, "growth_for_these_energies": {"favours_the_defect": "most", "chemical_potentials_from_elements_at_0_K_eV": {"Ti": -1.5, "Si": -0.14}, "in_equilibrium_with": ["solid TiC from the Materials Project"]}}, "structure": {"cell": {"a": 3.078, "c": 15.106}, "sites": [["Si", "2a", 0, 0, 0], ["Si", "2b", "1/3", "2/3", 0.1668], ["Si", "2b", "1/3", "2/3", 0.8333], ["C", "2a", 0, 0, 0.3746], ["C", "2b", "1/3", "2/3", 0.0418], ["C", "2b", "1/3", "2/3", 0.7083]], "relaxed_in": "r²SCAN", "starting_structure": "a measured one from the Crystallography Open Database"}, "ground_state": {"method": "r²SCAN", "program": "our DFT code", "energy_above_hull_meV_per_atom": 0, "magnetic_order": "none"}, "notes_on_the_results": {"notes": ["Charges from +2 to −2 were calculated, in a supercell of 108 atoms whose images lie 9.2 Å apart. There, at one mean-value k-point, away from Γ, VASP relaxed 59 defect structures with PBEsol, and then, with r²SCAN, the best at each charge that the defect held. A relaxation stops, often at its first step in the second functional, once it is predicted to gain under 4 meV more in the first or 8 meV in the second, and that gain is counted. One that runs out of steps may have up to 50 meV left. The size correction (after Kumagai and Oba) uses a static permittivity of 9.8 to 10.2 by axis. Each of three sites of Si had its own search through the charges. The numbers here are for the site Si3, on which the defect costs least in r²SCAN, to within 0.1 eV, in mid-gap.", "Aligned by the mean electrostatic potential, HSE06's valence-band top lies 0.49 eV below r²SCAN's, and its conduction-band bottom 0.03 eV above r²SCAN's, whose gap is 2.40 eV with the supercell's settings. Unless it is said below, a deep level stays put while those edges move, so its depth changes by that edge's shift.", "With r²SCAN, VASP also ran the states that are stable or nearly so in a larger supercell, of 228 atoms whose images lie 13.4 Å apart, but at a charge of −1, a carrier that was held in the first cell didn't stay localised there. So they all keep the first cell's energies, of which that state's is less sure than usual.", "The defect is neutral at every Fermi level, with no level in the gap. No negative state was found to be stable in the gap (though the crossing (0/−1) lies only 0.28 eV inside the conduction band).", "At a charge of 0, it has 4 C at 1.98 to 2.02 Å, where Si had 4 C at 1.89 Å.", "The levels on the other sites are only for information, and are from r²SCAN's energies, counted from HSE06's valence-band top. On Si2 it costs 0.09 eV more in mid-gap, and has no level in the gap. On Si1 it costs 0.09 eV more in mid-gap, and has no level in the gap.", "At a charge of −2, where it isn't stable, the last carriers may be the band's own, which only so small a cell holds near the defect. An electron that might trap itself beside it wasn't sought. Only the nearest neighbours are listed, so longer bonds may be left out. An element's sites are numbered in the order in which the structure lists them. HSE06 often makes so wide a gap too narrow, by a few tenths of an eV or, in the widest, by over 2 eV, so levels may lie further from one edge or both than is given, and one just inside the true gap may be missed. The edges' error also passes into the formation energies of charged states, and of those with a shallow or localised carrier.", "The remaining notes are on the crystal's structure and ground state.", "One structure of this formula that might lie lower, SiC (a second form in space group R3m, with 98 atoms in its primitive cell), went uncalculated, so the energy above the hull may be too low."]}, "run_times": {"this_property": ["Our DFT code, r²SCAN single point (12 atoms, 128 k-points): 3 s on 4 vCPUs (AMD EPYC).", "Our DFT code, HSE06 single point (12 atoms, 128 k-points): 12 s on 16 vCPUs (AMD EPYC).", "Our DFT code, r²SCAN single point with band energies (12 atoms, 200 k-points, bands at 4 k-points): 6 s on 4 vCPUs (AMD EPYC).", "Our DFT code, r²SCAN DFPT Γ-point phonons, permittivity and Born charges with their ground state (12 atoms, 128 k-points, 128-point k-mesh for the density and further k-points of its own for the field's response): 23 s on 16 vCPUs (AMD EPYC).", "pydefect, finite-size charge corrections, 71 runs: 1 to 12 s each on 4 vCPUs, summing to 4.7 min.", "Its runs, timed or not, include those on the perfect crystal, and any on an element, but not those behind its hull of competing phases."]}}